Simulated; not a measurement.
{"fragment": "CH2", "formula": "CH2", "covered_by": "Al(CH3)*, 6 in the cell, or 5.9 a nm²", "face": "RhAl(110)", "about": "Part of a network of reactions for the thermal atomic layer deposition of RhAl on itself. The slab was cut from the crystal at rev-vdW-DF2's lattice (a = 2.990 Å), and is 6.4 Å thick, with its lowest 50% of atoms held and Al and Rh outermost. In rev-vdW-DF2 it had the lowest surface energy of 8 endings of 5 low-index faces that aren't polar, each in its smallest cell, at chemical potentials midway between those of the film's equilibria with its two neighbouring solids. In rev-vdW-DF2's tests of this slab with Cl, CO and an adatom, a finer k-mesh than the energies' moved an energy of adsorption by up to 0.04 eV (2.3%), a wider cell (where the site was the same) by 0.009 eV (0.5%), and more held layers by 0.06 eV (3.7%), where the percentages are of those energies' mean size.", "method": "Plane-wave PAW DFT in our DFT code. rev-vdW-DF2 made the structures and vibrations, from starts that learned potentials proposed, and r²SCAN+rVV10, optB88-vdW and RPBE are single points on those structures. optB88-vdW is close kin to rev-vdW-DF2, so their agreement shows little. RPBE has no dispersion, so it binds large fragments too weakly, to the slab and to each other. A star marks what is adsorbed. Energies are electronic, with no zero-point energy unless they say so. PET-MAD ran with D3 dispersion. The slab is Al32Rh32, with its lowest 32 atoms held, in a cell of 1.01 nm² by 25 Å, with a dipole correction. Its k-mesh is 2×2 shifted for structures and 3×3 for energies, which are extrapolated from a Gaussian smearing of 0.2 eV. Each energy had a search for lower electronic states. rev-vdW-DF2's also tested for a magnet, and the other methods have spin only where it found one. In a bond or a structure the slab's atoms are marked (s) and the layer's (l), and z is from the slab's highest atom under the layer alone. Atoms count as bonded within 1.22 times the sum of their covalent radii plus 0.1 Å, and hollows of different stacking aren't told apart. Wavenumbers are with the slab held still, so by the reduced mass the stretch of a bond to one of its atoms is too low, by up to about half where that atom is much the lighter. The layer is held still too, so the stretch of a heavy atom's bond to one of its light atoms can be several times too low. The layer's copies are spectators, and whatever the equation names is added to them. Every structure has that same count, which stay whole on the slab but are arranged anew, and its energy is taken against the layer alone, as its own search arranged it, which needn't be the lowest way. What is added can squeeze the spectators into the rest of a small cell, which can cost more than on a wide face at this coverage. Only a metal atom that is added, bare or in a complex, may bond to spectators, and not if one of its ligands is their like. Any other bond to one counts as another species, and so as another step. Whether such a layer would form, or last at a process's temperature, isn't tested here.", "the_layer_alone_in_rev-vdW-DF2": {"copies_by_their_bonds": {"Al to 2 Al and 2 Rh": 6}}, "known_errors": ["Against 9 binding energies of H, O and small molecules on Ru, Rh and Ir, derived from measurements, the mean absolute error was 0.33 eV (29% of the mean size) in rev-vdW-DF2, 0.49 (43%) in r²SCAN+rVV10, 0.33 (29%) in optB88-vdW and 0.29 (25%) in RPBE. In rev-vdW-DF2, all of them were too strong. RPBE's error is mostly that of NH₃ and two alkanes, which it binds too weakly or not at all. In rev-vdW-DF2, 7 differences between them of over 0.2 eV (0.61 on average) were 25% off, and 100% had the right sign. So rev-vdW-DF2 missed our pass mark (0.2 eV and 25%, with differences under 50% off and 85% right in sign). Trends between faces are barely tested. No measured case had a halogen, a precursor or a large ligand, or was on Mo or a compound.", "That check is of clean faces. Among spectators only two values were checked, water's binding among O on Ru and CO's barrier to burning among O on Rh (with 0.44 of a layer, against the measured 0.5), and the mean absolute error was 0.18 eV (20% of the mean size) in rev-vdW-DF2, 0.33 (37%) in r²SCAN+rVV10, 0.18 (21%) in optB88-vdW and 0.27 (30%) in RPBE. These are too few for a pass.", "A lower arrangement may exist. A fragment that is no step's reactant has seldom had such a start.", "Of 161 random states and tops on covered faces, a search twice as long from another seed found one lower by over 0.1 eV for 29 (18%), by 1.12 eV at most, and only a higher one for 25. It found one for 1 of the 2 that had none.", "In 14 random cases with no spin in the narrower cells, VASP's r²SCAN+rVV10 gave the saddles' heights over their two ends within 0.008 eV of this program's on average (1.0% of their mean size), and 0.04 eV at worst."], "search": "The learned potential PET-MAD relaxed 72 starts, and then 32 changes to the lowest. Some were set aside, as it bonded to a spectator (34 starts); a spectator broke up (16 starts). Another learned potential relaxed the lowest again. DFT relaxed 3 of the proposed structures.", "reaction": "CH4(g) → CH2* + H2(g)", "its_energy_eV": {"covered": {"rev-vdW-DF2": 1.98, "r²SCAN+rVV10": 2.02, "optB88-vdW": 2.04, "RPBE": 2.57, "range": "0.59 eV, 27% of their mean size (0.06 eV without RPBE)", "signs": "agree"}, "clean": {"rev-vdW-DF2": 1.28, "r²SCAN+rVV10": 1.34, "optB88-vdW": 1.34, "RPBE": 1.72}}, "rise_from_the_clean_face_eV": {"rev-vdW-DF2": 0.69, "r²SCAN+rVV10": 0.69, "optB88-vdW": 0.7, "RPBE": 0.85, "range": "0.16 eV, 22% of their mean size (0.01 eV without RPBE)", "signs": "agree"}, "in_rev-vdW-DF2": {"bonded": "C to 1 Al and 2 Rh", "bonded_on_the_clean_face": "C to 1 Al and 2 Rh", "bonds_to_the_slab_Å": {"C1–Al(s)": [2.18], "C1–Rh(s)": [2.19, 2.19]}, "own_bonds_Å": {"C1–H2": 1.12, "C1–H3": 1.09}, "bader_charge_e": -0.69, "bader_charges_e": {"C1": -0.67, "H2": -0.05, "H3": 0.04}, "work_function_eV": {"the_layer_alone": 3.98, "with_it": 3.88}, "wavenumbers_cm-1": "232 276 450 607 667 827 1418 2727 3031", "to_the_nearest_spectators_Å": ["C1–Al(l) 2.98", "C1–Al(l) 2.98", "H2–Al(l) 3.74"], "structure_Å": "C1 0.00 0.00 1.44; H2 0.83 -0.59 1.91; H3 -0.54 0.38 2.32; Al(s) 1.27 -0.90 -0.09; Rh(s) 0.28 1.54 -0.10; Rh(s) -1.36 -0.78 -0.09; Al(l) -2.26 -1.90 1.84; Al(l) 1.04 2.76 1.84; Al(l) 4.48 0.22 1.83"}, "run_times": ["a search for a fragment's layers with the learned potential PET-MAD (124 atoms): 4,062 s on 16 vCPUs (AMD EPYC).", "anneals by molecular dynamics, and relaxations with a learned potential, and not DFT (94 atoms): 53 s on one shared H100.", "relaxations with a learned potential, and not DFT, 2 runs (94 to 97 atoms): 1 to 2 s each on one shared H100.", "rev-vdW-DF2 relaxation of a slab in our DFT code, 8 runs (94 to 97 atoms): 62 to 249 s each on 16 vCPUs (AMD EPYC, Intel Xeon).", "rev-vdW-DF2 single point on a slab in our DFT code, with a search for lower electronic states, 3 runs (94 to 97 atoms): 23 to 240 s each on 16 vCPUs (AMD EPYC).", "a search for a fragment's poses with the learned potential PET-MAD (67 atoms): 91 s on 16 vCPUs (AMD EPYC).", "a search for a fragment's poses among spectators with the learned potential PET-MAD (97 atoms): 478 s on 16 vCPUs (AMD EPYC).", "r²SCAN+rVV10 single point on a slab in our DFT code, with a search for lower electronic states, 2 runs (94 to 97 atoms): 129 to 149 s each on 16 vCPUs (AMD EPYC).", "optB88-vdW single point on a slab in our DFT code, with a search for lower electronic states, 2 runs (94 to 97 atoms): 40 to 48 s each on 16 vCPUs (AMD EPYC).", "RPBE single point on a slab in our DFT code, with a search for lower electronic states, 2 runs (94 to 97 atoms): 26 to 44 s each on 16 vCPUs (AMD EPYC).", "rev-vdW-DF2 force constants of an adsorbate by finite differences in our DFT code (97 atoms): 215 s on 16 vCPUs (AMD EPYC)."]}